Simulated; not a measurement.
{"formula": "AgNb3O8", "space_group": "P2_1/c", "property": "relaxed structure and formation energy", "method": {"name": "r²SCAN", "program": "dft", "known_error": "On oxides and halides in our tests, it missed measured formation enthalpies by 0.07 eV per atom and volumes by 1% on average. Its competing phases and elements may have used any of our builds. Put on one zero, their energies agreed within 0.13 meV per atom in nine of ten, but about one magnetic run in fifty ended in another state."}, "notes": ["A learned potential took the relaxation's first steps, and DFT finished it. No distortion of lower symmetry was looked for, except any that an order of spins or orbitals brings, so the crystal may be unstable against one.", "The hull is built from a list of measured and predicted phases of these elements, in the same method. Most of those were relaxed by a learned potential and then loosely by DFT, which in a few left the potential's cell as it was.", "In our tests the cohesive energies of 22 transition metals missed by 0.4 eV per atom on average, and a compound carries its elements' errors in proportion.", "A label such as Nb1 counts that element's sites, in the structure's order.", "The formation energy is relative to fcc Ag, bcc Nb and O₂ molecules.", "r²SCAN puts Cu's and Ag's filled d levels too high, so such a compound's gap is typically 0.8 to 1.5 eV too narrow, and can close."], "values": {"formation_energy_eV_per_atom": -2.559, "energy_above_hull_meV_per_atom": 0, "cohesive_energy_eV_per_atom": 6.3, "band_gap_eV": 2.16, "gap_is_direct": false, "least_direct_gap_eV": 2.22, "density_g_per_cm3": 5.67, "volume_Å3_per_atom": 12.55, "magnetic_order": "none", "dimensions_of_bonding": 3, "is_polar": false, "nearest_neighbours_Å": {"Nb–O": 1.83, "Ag–O": 2.32}, "neighbours": {"Ag": "6 O at 2.32 to 2.58 Å [AgO₆ octahedron, uneven bonds, angles 69 to 111°; 1 more O at 3.07 Å]", "Nb1 and Nb2": "6 O (5 at 1.83 to 2.12 and 1 at 2.41 to 2.49 Å) [NbO₆ octahedron, uneven bonds, angles 70 to 105°]", "Nb3": "6 O at 1.85 to 2.16 Å [NbO₆ octahedron, uneven bonds, angles 79 to 108°]", "O1, O3 and O8": "2 Nb at 1.89 to 2.03 Å (117 to 141° apart) and 1 Ag at 2.32 to 2.58 Å", "O2": "3 Nb (1 at 1.93, 1 at 2.06 and 1 at 2.41 Å, the nearest two 136° apart)", "O4, O6 and O7": "2 Nb (1 at 1.83 to 1.85 and 1 at 2.08 to 2.16 Å) (136 to 149° apart) and 1 Ag at 2.41 to 2.55 Å", "O5": "3 Nb (1 at 1.90, 1 at 2.12 and 1 at 2.49 Å, the nearest two 133° apart)"}, "shortest_distances_of_other_pairs_Å": {"Nb–Nb": 3.34, "Ag–Nb": 3.4}, "lowest_mixture_of_other_formulas": [{"formula": "Nb2O5", "space_group": "C2/c", "share_of_atoms": 0.583, "formation_energy_eV_per_atom": -2.889, "structure_is_from": "the Materials Project"}, {"formula": "AgNbO3", "space_group": "C2/m", "share_of_atoms": 0.417, "formation_energy_eV_per_atom": -2.095, "structure_is_by_analogy": true}], "energy_above_that_mixture_meV_per_atom": -1}, "measured": ["Measured on Nb3AgO8 (Ibam): volume 11.16 Å³/atom (diffraction)."], "structure": {"cell": {"a": 7.731, "b": 5.173, "c": 15.772, "beta": 107.23}, "sites": [["Ag", "4e", 0.2243, 0.238, 0.0753], ["Nb", "4e", 0.0126, 0.7326, 0.1676], ["Nb", "4e", 0.2605, 0.7383, 0.4203], ["Nb", "4e", 0.496, 0.2335, 0.3312], ["O", "4e", 0.0266, 0.5383, 0.4013], ["O", "4e", 0.0756, 0.591, 0.7807], ["O", "4e", 0.1442, 0.0435, 0.4409], ["O", "4e", 0.2336, 0.6366, 0.158], ["O", "4e", 0.2908, 0.0842, 0.843], ["O", "4e", 0.3667, 0.6392, 0.5352], ["O", "4e", 0.4272, 0.0665, 0.2225], ["O", "4e", 0.452, 0.5775, 0.8916]], "relaxed_in": "r²SCAN", "before_relaxation": {"source": "a guess, made by putting other elements into another crystal's structure, and relaxing or resizing it with learned potentials", "space_group": "P2_1/c", "cell": {"a": 7.748, "b": 5.197, "c": 15.809, "beta": 107.19}, "sites": [["Ag", "4e", 0.2093, 0.238, 0.0702], ["Nb", "4e", 0.0129, 0.7309, 0.168], ["Nb", "4e", 0.2655, 0.7362, 0.4203], ["Nb", "4e", 0.4972, 0.2344, 0.3304], ["O", "4e", 0.0315, 0.534, 0.4013], ["O", "4e", 0.0768, 0.5953, 0.7806], ["O", "4e", 0.145, 0.0386, 0.4389], ["O", "4e", 0.2337, 0.6342, 0.1585], ["O", "4e", 0.2922, 0.084, 0.8426], ["O", "4e", 0.3671, 0.6358, 0.5349], ["O", "4e", 0.4247, 0.0694, 0.2221], ["O", "4e", 0.4552, 0.5765, 0.8917]]}}, "notes_on_the_results": {"notes": ["Through its 6 O, Ag shares edges with 2 Nb, and corners with 8 Nb. Through its 6 O, Nb1 shares edges with 2 Nb, and corners with 3 Ag and 5 Nb (Nb–O–Nb 126 to 149°). Through its 6 O, Nb2 shares edges with 2 Nb, and corners with 4 Ag and 4 Nb (Nb–O–Nb 126 to 146°). Through its 6 O, Nb3 shares edges with 2 Ag, and corners with 1 Ag and 7 Nb (Nb–O–Nb 127 to 149°).", "The AgNbO₃ in the mixture lies 15 meV per atom below a measured form, which is in space group Pbcm (COD 1100916).", "Another structure of this formula, a measured one (COD 7209349) in space group Ibam, lies 9 meV per atom above the crystal.", "The relaxed crystal is itself among the listed phases, one built by analogy with a form of AgTa₃O₈.", "No moments survive from a start with parallel spins.", "The band gap is indirect, from the zone-boundary point k = (0.5, 0.5, −0.5) to a point near k = (0.37, 0.17, −0.28). The least direct gap lies at a point near k = (0.32, 0.24, −0.38). Here k is in the reciprocal axes of the conventional cell."]}, "run_times": {"relaxation_and_ground_state": ["The learned potential PET-MAD, first guess at the structure, which DFT may not use (48 atoms): 12 s on 4 vCPUs (AMD EPYC).", "r²SCAN single point, 2 runs (48 atoms): 16 s (18 k-points, spin-polarised) and 21 s (72 k-points) on 16 vCPUs (Intel Xeon).", "r²SCAN relaxation (48 atoms, 18 k-points, 8 steps): 12 s on 16 vCPUs (AMD EPYC).", "r²SCAN single point with band energies, 3 runs (48 atoms, 18 k-points): from 11 s (bands at 23 k-points) to 69 s (bands at 61 k-points) on 16 vCPUs, summing to 1.8 min.", "Together these used 42 vCPU-minutes."]}}